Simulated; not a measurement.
{"formula": "Mn3Cr3S8", "space_group": "R-3m", "property": "Bader charges", "method": {"name": "r²SCAN, with Bader's analysis of the density", "program": "our DFT code", "known_error": "In our tests on over 100 crystals, our DFT code's and VASP's mean charges of an element differed by 0.01 e in the median, and by about 0.3 e at most, in perchlorates, where our DFT code's match a calculation with all the electrons."}, "notes": ["Sites are numbered by element in the order of the structure's list, and are given only where an element's atoms differ by 0.05 e or more.", "A Bader charge is not an oxidation state: in a salt it's usually smaller, and in an alloy it also counts how the atoms share the space.", "Our own script averages the atoms' charges, and gives any maximum of the density on a bond between two like atoms of a non-metal or metalloid to those atoms.", "Electrons between the atoms, as in an electride, count as an atom's unless the density has a maximum there.", "The remaining notes are on the crystal's structure and ground state.", "Without a U, r²SCAN can turn an insulating sulfide or selenide with moments into a metal, as r²SCAN did GaV₄S₈ in our tests, though most such metals had no gap in HSE06 either.", "r²SCAN can give a metal moments that are too large, or that the real one lacks, and can choose the wrong order."], "caution": "The crystal's structure or ground state is in some doubt; see the notes after the results.", "structure": {"cell": {"a": 7.158, "c": 17.543}, "sites": [["Mn", "3a", 0, 0, 0], ["Mn", "6c", 0, 0, 0.3757], ["Cr", "9d", 0.5, 0, 0.5], ["S", "6c", 0, 0, 0.2392], ["S", "18h", 0.1534, 0.8466, 0.0886]], "relaxed_in": "r²SCAN", "starting_structure": "a calculated one from the Alexandria database"}, "values": {"mean_charges_e": {"Mn": 1.28, "Cr": 1.43, "S": -1.01}, "charges_of_unlike_sites_e": {"Mn1": 1.35, "Mn2": 1.24}, "mean_basin_volumes_Å3": {"Mn": 12.7, "Cr": 9.7, "S": 24.0}}, "ground_state": {"method": "r²SCAN", "program": "our DFT code", "energy_above_hull_meV_per_atom": 12, "magnetic_order": "ferrimagnetic", "kind_of_order_is_decided_in_this_method": false}, "notes_on_the_results": {"notes": ["The remaining notes are on the crystal's structure and ground state.", "The magnetic order is undecided, since the lowest states are too close to rank with confidence.", "The Mn ions lie on a symmetry axis and, by a rough count from the net moment, may have their d level partly filled, and no run started from a Jahn–Teller distortion that alternates from ion to ion. So r²SCAN could have missed a gap that needs such a distortion, or an order of the orbitals or charges.", "In its magnetic order, a distortion shifts atoms by up to 0.03 Å, which is averaged out in the structure that is given."]}, "run_times": {"this_property": ["Our DFT code, r²SCAN single point with Bader charges (14 atoms, 392 k-points, spin-polarised): 56 s on 16 vCPUs (AMD EPYC)."]}}